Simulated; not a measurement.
{"capacitor": "A film of polar (Pca2₁) Hf₀.₅Zr₀.₅O₂ (001), 16 cation planes thick, at the polar bulk's lattice, between Si-ended CoSi₂(001) electrodes", "model": "It's a periodic stack at 0 K, which starts as one domain with abrupt, coherent interfaces, though the search may move their outermost anions. One slab of the electrode joins the film's top to the next image's bottom, which shorts the capacitor. The cell's area is 26.4 Å², each plane has 2 of the film's cations, and the electrodes are strained onto it. The alloy is one ordered arrangement, with the same composition in every layer, so its gap can differ from a random alloy's. Unless a change is named, the film starts stoichiometric, with each face ending in half of a plane of O, one for each outermost cation. Polarisation is counted from the cubic fluorite's, with every O kept between its two planes of cations.", "method": "Plane-wave PAW DFT in VASP 6.6.1 at 520 eV, with 6 irreducible k-points, Gaussian smearing of 0.15 eV and no spin. For each face the learned potential PET-MAD proposed structures, from a basin-hopping search of the registry and the outermost atoms' places, at one orientation of the electrode. Where it found several low ones, they were ranked by three DFT steps each, in a film of 6 cation planes whose middle was held as in the bulk. The whole stack's atoms and its third cell vector were then relaxed in r²SCAN+rVV10, with PET-MAD proposing the steps. Every other method is a single point on that structure. A barrier is the distance from the Fermi level to the film's band edge, extrapolated to its outermost cations along the straight line of the electrostatic potential at its middle's atoms, whose slope is the field. In a polar (001) fluorite that line is fitted with a tail from each face, which falls to 31% a plane, so its field is the one that the middle would have without the faces' distortions. r²SCAN+rVV10's edges are those of a crystal that repeats the film's middle, on a Γ-centred mesh and without spin–orbit coupling. Each other method's edges are those, moved by its difference from r²SCAN+rVV10 in the bulk. r²SCAN+rVV10, PBEsol, LDA and RPBE, whose gaps are too small, are each self-consistent in the whole stack, as is TASK, whose gap is wider. The values with HSE06's edges keep r²SCAN+rVV10's potential and Fermi level in the stack. The polarisation is the Berry phase of the crystal that repeats the middle, and the displacement field adds the electrons' response to the film's field, by PBEsol's optical permittivity. A layer's offset is null where it lacks a fifth or more of the bulk's anions. A contact is a pair within 1.2 times the sum of its covalent radii, and isn't a bond where anions lie between two metals.", "known_errors": "These ideal interfaces miss our marks against measured ones, which are rough, oxidised and full of defects. Our 52 barriers with HSE06's edges are a mean of 0.6 eV (28%) off, counting three that we couldn't calculate as wholly wrong, and their changes between electrodes 0.47 eV (94%), with 71% of signs right. In GaN the Fermi level always came out too near the valence band, by up to 1.2 eV. In our own tests, HSE06 in the whole stack differed from its edges alone by a mean of 0.15 eV, and by up to 0.7 (25%). An electrode twice as thick moved two stacks' barriers by up to 0.07 eV (3%), and Quantum ESPRESSO matched VASP's PBEsol barriers to a mean of 0.01 eV (under 1%). The barriers' changes on switching also miss our mark. Eight are a mean of 0.7 eV (130%) from measured ones, which is worse than guessing no change. SrRuO₃'s screening length on BaTiO₃ is 2.1 and 3.4 times two measured ones. An electrode twice as thick moved two stacks' changes by 0.05 eV (14 and 10%). Faces of nearly the same energy can have very different barriers, and the search can miss a lower one. Between HfO₂, Hf₀.₅Zr₀.₅O₂ and ZrO₂ on one electrode, beyond the usual shift between those films, 30% of the barriers differed by over 0.25 eV (14% of their mean), and the worst by 2.5 eV, which can reverse the change on switching. So such a difference may come from the face that was found, and not from the film or electrode.", "numerical_checks": "The relaxation took 6 DFT points, and left a largest force of 0.022 eV/Å. With the faces' tails fitted, r²SCAN+rVV10's voltage across the film, as the top's barrier less the bottom's, is -0.02 V, where a plain line gives -0.03. A single point with spin ended with no moment over 0.05 µB. A finer k-mesh moves PBEsol's barriers by up to 0.012 eV (0.3% of its gap), and the voltage across the film from 0.004 to 0.011 V.", "doubts": ["The electrode is strained by up to 5.1%."], "the_film's_bulk": {"lattice": "stress-free", "atoms_in_its_cell": 12, "that_cell's_r²SCAN+rVV10_edges_A": [5.245, 5.035, 5.057], "angles_deg": [90.0, 90.0, 90.0], "gaps_eV": {"r²SCAN+rVV10": 4.59, "PBEsol": 4.03, "LDA": 3.97, "RPBE": 4.14, "TASK": 5.33, "HSE06": 5.75}, "the_polar_phase's_r²SCAN+rVV10_polarisation_across_the_film_uC_per_cm2": 54.7, "its_PBEsol_optical_permittivity": 5.22}, "the_electrodes": {"crystal": "fluorite-type CoSi₂", "face": "Si-ended CoSi₂(001)", "r²SCAN+rVV10_bulk_a_b_c_A": [5.307, 5.307, 5.307], "principal_strains_to_fit_the_film_percent": [-1.2, -5.1], "atomic_planes": 7, "atoms_in_its_first_plane": {"Si": 4}}, "on_switching": {"about": "The downward state is the upward one inverted. Each polarity has its own lowest interfaces, so these include any change in their bonding or registry, which a real electrode may not follow. The effective screening length is ε₀ times the barrier's change over the displacement field's, and is negative where that bonding outweighs the imperfect screening.", "either_electrode": {"electron_barrier_with_the_polarisation_pointing_away_less_towards_it_eV": {"r²SCAN+rVV10": 0.02, "PBEsol": 0.0, "LDA": -0.01, "RPBE": 0.01, "TASK": -0.02, "the_methods_agree_in_sign": "too close to tell", "PBEsol_on_a_finer_k-mesh": -0.01}, "r²SCAN+rVV10_effective_screening_length_A": 0.001}}, "polarised_upwards": {"outcome": "It stays polar, with 100% of the bulk's polarisation across its middle.", "between_the_outermost_cation_planes_A": 37.95, "barriers_at_the_bottom_and_top_eV": {"HSE06's edges on r²SCAN+rVV10's line-up": {"for_electrons": [1.96, 1.94], "for_holes": [3.79, 3.8]}, "r²SCAN+rVV10": {"for_electrons": [1.54, 1.52], "for_holes": [3.05, 3.07]}, "PBEsol": {"for_electrons": [1.28, 1.28], "for_holes": [2.74, 2.73]}, "LDA": {"for_electrons": [1.21, 1.22], "for_holes": [2.76, 2.74]}, "RPBE": {"for_electrons": [1.36, 1.36], "for_holes": [2.77, 2.77]}, "TASK": {"for_electrons": [1.87, 1.89], "for_holes": [3.45, 3.42]}, "PBEsol_on_a_finer_k-mesh": {"for_electrons": [1.27, 1.28], "for_holes": [2.75, 2.74]}}, "upward_field_in_the_film_MV_per_cm": {"r²SCAN+rVV10": 0.0, "PBEsol": 0.0, "LDA": 0.0, "RPBE": 0.0, "TASK": 0.1}, "r²SCAN+rVV10_in_the_middle": {"upward_polarisation_of_its_structure_at_no_field_uC_per_cm2": 55.0, "upward_displacement_field_uC_per_cm2": 55.0, "strain_across_the_film_percent": 0.0}, "r²SCAN+rVV10_cation_planes_from_the_bottom": {"height_A": [0.0, 2.52, 5.05, 7.58, 10.11, 12.64, 15.17, 17.7, 20.23, 22.76, 25.29, 27.82, 30.35, 32.87, 35.38, 37.95], "cations'_offset_above_their_layer's_anions_A": [null, 0.29, 0.29, 0.29, 0.29, 0.29, 0.29, 0.29, 0.29, 0.29, 0.29, 0.29, 0.29, 0.3, 0.28, null], "that_offset_in_the_bulk_A": [0.29, 0.29, 0.29, 0.29, 0.29, 0.29, 0.29, 0.29, 0.29, 0.29, 0.29, 0.29, 0.29, 0.29, 0.29, 0.29], "states_at_the_Fermi_level_per_eV_and_cation": [0.052, 0.0058, 0.00022, 1.3e-05, 8.9e-07, 5.8e-08, 6.2e-09, 1.1e-09, 1.6e-09, 1.3e-08, 1.3e-07, 1.7e-06, 2.7e-05, 0.00038, 0.0048, 0.14], "cations'_mean_Bader_charge_e": [2.58, 2.67, 2.67, 2.67, 2.67, 2.67, 2.67, 2.67, 2.67, 2.67, 2.67, 2.67, 2.67, 2.67, 2.66, 2.3]}, "r²SCAN+rVV10_interfaces": {"bottom": {"outermost_cations_to_the_electrode's_first_plane_A": 2.85, "that_plane's_buckling_A": 0.1, "outermost_non-metals'_heights_beyond_those_cations_A": {"O": [1.21, 1.22]}, "contacts_from_the_film_to_the_electrode": [{"pair": "O–Si", "per_nm2": 7.6, "shortest_and_mean_A": [1.68, 1.68]}, {"pair": "Zr–Si", "per_nm2": 7.6, "shortest_and_mean_A": [3.14, 3.25]}, {"pair": "Hf–Si", "per_nm2": 11.4, "shortest_and_mean_A": [3.21, 3.32]}], "Bader_charge_of_the_electrode's_nearer_half_e_per_nm2": 4.17, "outermost_non-metals'_mean_Bader_charges_e": {"O": -1.5}, "search": "Of 192 structures relaxed on PET-MAD, no other was distinct and low enough to try in DFT."}, "top": {"outermost_cations_to_the_electrode's_first_plane_A": 2.31, "that_plane's_buckling_A": 0.07, "outermost_non-metals'_heights_beyond_those_cations_A": {"O": [0.61, 0.62]}, "contacts_from_the_film_to_the_electrode": [{"pair": "O–Si", "per_nm2": 7.6, "shortest_and_mean_A": [1.73, 1.73]}, {"pair": "Hf–Si", "per_nm2": 15.1, "shortest_and_mean_A": [2.82, 2.96]}, {"pair": "Zr–Si", "per_nm2": 15.1, "shortest_and_mean_A": [2.82, 2.93]}], "Bader_charge_of_the_electrode's_nearer_half_e_per_nm2": 1.58, "outermost_non-metals'_mean_Bader_charges_e": {"O": -1.49}, "search": "PET-MAD relaxed 192 structures, and DFT tried 3. In J/m² over the chosen one they had 0.00, 0.24, 0.01 in r²SCAN+rVV10, roughly, and 0.00, 0.15, 0.22 on PET-MAD."}}, "r²SCAN+rVV10_structure": {"formula": "O64Zr16Hf16Si16Co6", "cell_A": [[0.002, 5.035, 0.0], [-5.245, 0.0, 0.0], [-2.515, -0.058, 51.279]], "only_these_atoms_are_printed": "those from 0.7 Å inside the outermost cations' planes to 3.7 Å outside", "atoms_x_y_z_A": "Si -1.28 3.75 -2.89; Si -3.91 3.98 -2.89; Si -3.62 1.47 -2.81; Si -1.00 1.20 -2.80; O -1.39 3.71 -1.22; O -4.02 3.98 -1.21; Zr -2.79 2.64 -0.02; Hf -0.16 4.94 0.02; O -1.90 0.94 0.67; O -4.53 1.62 0.68; Hf -5.02 2.74 37.93; Zr -2.40 4.85 37.96; O -1.01 1.23 38.56; O -3.65 1.36 38.56; Si -3.72 3.78 40.22; Si -1.06 3.78 40.22; Si -1.06 1.25 40.29; Si -3.65 1.25 40.29; Co -2.38 2.51 41.53; Co -5.00 0.04 41.54"}}, "run_times": ["r²SCAN+rVV10 relaxation of the film's bulk crystal in VASP (12 atoms): 974 s on 32 vCPUs (AMD EPYC).", "r²SCAN+rVV10, PBEsol, LDA, RPBE, TASK band edges of the film's bulk crystal in VASP (12 atoms): 110 s on 32 vCPUs (AMD EPYC).", "HSE06 band edges of the film's bulk crystal in VASP (12 atoms): 2,856 s on 32 vCPUs (AMD EPYC).", "r²SCAN+rVV10 Berry phases and PBEsol optical permittivity of the film's bulk crystal in VASP (12 atoms): 1,084 s on 32 vCPUs (AMD EPYC).", "r²SCAN+rVV10 relaxation of an electrode's bulk crystal in VASP (12 atoms): 708 s on 16 vCPUs (AMD EPYC).", "search for an interface's structure with the learned potential PET-MAD, 2 runs (46 atoms): 319 to 328 s each on 32 vCPUs (AMD EPYC).", "first relaxation of a capacitor with the learned potential PET-MAD, 4 runs (58 to 118 atoms): 18 to 22 s each on 8 vCPUs (AMD EPYC).", "r²SCAN+rVV10 relaxation of a capacitor in VASP, with steps from PET-MAD, 4 runs (58 to 118 atoms): 584 to 3,511 s each on 32 vCPUs (AMD EPYC, Intel Xeon).", "r²SCAN+rVV10 single point of a capacitor in VASP, with Bader charges by critic2 (118 atoms): 1,028 s on 32 vCPUs (Intel Xeon).", "PBEsol, LDA, RPBE single points of a capacitor in VASP (118 atoms): 1,153 s on 32 vCPUs (AMD EPYC).", "PBEsol single point of a capacitor in VASP (118 atoms): 1,071 s on 32 vCPUs (AMD EPYC).", "r²SCAN+rVV10 single point of a capacitor with spin in VASP (118 atoms): 6,734 s on 32 vCPUs (Intel Xeon).", "TASK single point of a capacitor in VASP (118 atoms): 1,351 s on 32 vCPUs (AMD EPYC).", "r²SCAN+rVV10 band edges and Berry phase of a crystal that repeats the film's middle in VASP (12 atoms): 109 s on 32 vCPUs (AMD EPYC)."]}